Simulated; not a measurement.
{"material": "amorphous Al₅₈Si₃₅Ba₇ oxynitride with 40% N", "nominal_atomic_percent": {"Al": 24.51, "Ba": 2.96, "N": 23.1, "O": 34.65, "Si": 14.79}, "how_its_cells_were_made": "The learned potential PET-MAD-S 1.6 cooled 6 melts of about 99 atoms (starting temperature 3700 to 4300 K) at 82 to 95 K/ps, with its pressure corrected to DFT's, to 45% of their starting temperature, and then to 300 K in a few ps. VASP, in r²SCAN+rVV10 without spin, then relaxed each glass's atoms and volume at 0 K. Springs kept the hot anions from pairing. So fast a quench leaves more disorder than a real glass has, and the composition may really crystallise or unmix.", "cell": "Number 3 of 6. One cell's values scatter about the glass's.", "atoms_in_the_cell": {"Al": 24, "Ba": 3, "N": 22, "O": 34, "Si": 14}, "structure": {"method": "A learned potential's quench, last relaxed in r²SCAN+rVV10 by our DFT code.", "cubic_cell_side_angstrom": 10.516, "positions_angstrom": {"Al": [[8.16, 10.5, 8.5], [9.53, 7.62, 8.94], [2.85, 6.46, 1.68], [5.25, 3.04, 5.17], [3.62, 2.33, 1.59], [5.29, 5.88, 3.84], [4.72, 0.78, 9.62], [7.04, 8.7, 10.22], [7.47, 6.42, 1.77], [0.0, 0.51, 5.34], [4.28, 6.34, 6.88], [10.41, 7.51, 2.43], [9.89, 2.26, 3.42], [1.57, 1.27, 0.37], [7.17, 2.7, 8.11], [5.63, 8.14, 2.43], [0.96, 6.1, 9.85], [10.37, 5.19, 4.58], [7.44, 1.41, 5.62], [6.87, 0.19, 1.39], [6.43, 3.48, 2.33], [9.38, 4.64, 1.34], [4.71, 0.17, 6.28], [6.88, 5.85, 8.74]], "Ba": [[2.15, 2.72, 7.45], [2.35, 8.28, 4.58], [8.36, 8.35, 5.08]], "N": [[2.73, 6.24, 10.35], [9.39, 9.2, 8.02], [4.96, 3.51, 1.3], [1.65, 7.86, 1.92], [4.03, 0.14, 8.06], [0.96, 1.58, 4.24], [7.89, 4.43, 8.41], [3.99, 5.9, 5.13], [0.69, 10.27, 0.8], [3.4, 3.12, 4.96], [8.26, 9.99, 0.34], [10.3, 6.05, 8.38], [2.49, 5.0, 2.88], [6.24, 4.26, 4.03], [8.96, 5.0, 5.82], [3.74, 1.2, 3.01], [5.99, 9.8, 2.84], [10.28, 4.04, 2.96], [5.38, 5.26, 9.56], [4.1, 7.94, 7.83], [5.68, 1.2, 4.99], [6.69, 3.2, 6.35]], "O": [[9.53, 9.03, 2.56], [3.48, 3.68, 9.65], [0.76, 1.95, 9.56], [10.43, 6.85, 4.04], [9.31, 1.16, 2.18], [9.2, 6.48, 1.59], [3.24, 5.29, 7.76], [8.79, 0.39, 5.14], [0.29, 9.27, 5.65], [0.65, 5.03, 0.8], [6.71, 6.91, 3.35], [8.4, 2.73, 4.45], [9.38, 3.4, 0.15], [10.22, 3.45, 7.92], [8.59, 1.69, 8.96], [6.18, 6.76, 7.21], [5.75, 2.38, 9.33], [6.48, 1.66, 2.4], [7.56, 4.65, 1.62], [5.67, 9.17, 6.05], [6.44, 7.62, 0.97], [0.35, 7.82, 10.17], [5.75, 10.27, 0.08], [0.38, 0.76, 7.06], [3.36, 1.26, 0.17], [2.78, 9.12, 10.07], [7.88, 7.18, 9.5], [7.11, 0.89, 7.33], [6.67, 9.13, 8.51], [1.69, 9.0, 7.77], [3.1, 0.37, 5.46], [1.82, 2.7, 1.55], [1.38, 4.85, 5.38], [4.34, 6.96, 2.6]], "Si": [[9.33, 4.84, 7.62], [5.69, 8.37, 7.46], [2.8, 4.71, 4.6], [1.26, 4.16, 2.08], [5.35, 0.73, 3.38], [1.46, 8.79, 0.49], [3.15, 9.21, 8.45], [7.66, 4.03, 5.22], [9.61, 10.25, 1.44], [0.31, 9.66, 7.28], [5.08, 3.68, 10.16], [2.69, 1.57, 4.36], [9.84, 2.66, 9.34], [3.66, 5.34, 9.33]]}}, "density": {"method": "The volume that VASP's r²SCAN+rVV10 gave after the learned potential's quench.", "known_error": "It was 4% from the measured density (root mean square) in 45 oxide glasses and dense films.", "g_per_cm3": 3.29}, "thermal_conductivity": {"method": "Calculated by the harmonic theory of Allen and Feldman, in r²SCAN+rVV10 without spin, by our plane-wave PAW DFT code. That relaxed the cell's atoms again at its volume, to 0.003 eV/Å, and found its force constants by perturbation theory, at 500 eV and Γ. They were interpolated to 4×4×4 wavevectors, with the long-ranged forces of the Born charges. A mode's diffusivity sums its couplings to the others by the heat flux, and we gave that sum's delta function a Gaussian's standard deviation of 1.6 meV, which is four spacings of the lower half of the modes. The modes have Bose–Einstein statistics, and the structure is frozen at every temperature. Anharmonicity, the long free paths of sound waves, any electrons' heat and a film's interfaces are left out.", "known_error": "It usually reads low, and it failed its check on films. For about 55 bulk oxide glasses at room temperature, it gave a median 0.8 of the measured value, and 0.65 to 1.1 for eight in ten. About a quarter of those were measured as diffusivities, which we multiplied by our own heat capacities. For 19 oxide and nitride films the median was 0.8 too, but that range was 0.5 to 1.6, and it predicted the changes between one laboratory's films no better than assuming none. In–Zn and In–Ga–Zn oxides read 0.45 to 0.75, and no oxide of Hf or Zr could be checked. Other temperatures are nearly unchecked, and the cold values can be much lower still, as Si₃N₄'s was at 100 K.", "at_300_k_w_per_m_k": 1.15, "along_x_y_and_z_at_300_k_w_per_m_k": [1.24, 1.19, 1.02], "by_temperature_w_per_m_k": {"100 K": 0.452, "150 K": 0.708, "200 K": 0.901, "250 K": 1.04, "300 K": 1.15, "400 K": 1.28, "500 K": 1.36, "600 K": 1.41}}, "dielectric_response": {"method": "Perturbation theory in r²SCAN+rVV10 by our DFT code, on a shifted 2×2×2 mesh, with the ions' part from the harmonic modes at Γ. One soft mode can dominate that part in a cell.", "known_error": "These weren't themselves checked against measurements. In 356 oxide cells both constants were a median 2% above those of a method in VASP, whose static constant erred by about 25% against measured oxides. That one was 1.6 to 1.8 times too high for five of nine films with much La or Zr, and only 0.4 to 0.6 of the four highest measured constants, those of Nb₂O₅, SrTa₂O₆, LaLuO₃ and a bismuth borate.", "electronic_dielectric_constant": 3.27, "static_dielectric_constant": 8.71, "mean_born_charges_e": {"Al": 2.69, "Ba": 2.75, "N": -2.24, "O": -1.95, "Si": 3.05}}, "run_times": ["r²SCAN+rVV10 relaxation, perturbation theory with a field and Allen–Feldman sums in our DFT code (97 atoms): 317 s on 16 vCPUs (AMD EPYC)."]}